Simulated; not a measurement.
{"formula": "Ag2BeSiSe4", "space_group": "I-4", "property": "orbital make-up of the electronic states", "method": {"name": "r²SCAN, with Löwdin's projections of the states", "program": "our DFT code", "known_error": "In our tests on 61 crystals, our DFT code and VASP agreed within 0.05 eV on a centre and 1 point on a share nine times in ten, but another choice of orbitals often changes a share by 10 to 60% of itself, and typically moves a centre by 0.1 eV, or by 0.3 for an early metal's d and 0.7 for a metal's p."}, "notes": ["Our DFT code projects the states on free atoms' orbitals, made orthogonal by Löwdin's method, and our own script averages over energy, so counts and shares are approximate.", "A shell's centre is the mean energy of the middle 80% of its filled states, over all its element's atoms, and its marks are the means around their 10% and 90% points. Its count includes its share of the bonds, so a formally empty shell has one too.", "Energies are from the valence-band top, and states are counted down to −12 eV, or −17 for Si 3p and Se 4p. A shell may have gaps between its marks, so its centre is a mean and needn't be a level. Weight in a distant band can pull a mark far out, and the centre too.", "The shares of the highest filled and the lowest empty state are means over any states that are degenerate with them. Those within 0.3 eV can differ, since a flatter band nearby can outweigh that state.", "These states are calculated without spin–orbit coupling, which would split Se 4p.", "The remaining notes are on the crystal's structure and ground state.", "r²SCAN puts Cu's and Ag's filled d levels too high, so such a compound's gap is typically 0.6 to 1.1 eV too narrow, and can close."], "caution": "Some of these results are doubtful; see the notes after them.", "structure": {"cell": {"a": 5.907, "c": 10.243}, "sites": [["Ag", "2a", 0, 0, 0], ["Ag", "2c", 0, 0.5, 0.25], ["Be", "2b", 0, 0, 0.5], ["Si", "2d", 0, 0.5, 0.75], ["Se", "8g", 0.1946, 0.2484, 0.6219]], "relaxed_in": "r²SCAN", "starting_structure": "a calculated one from the Alexandria database"}, "values": {"filled_shells": {"Ag 4d": {"electrons_per_atom": 9.9, "centre_eV": -3.07, "lower_mark_eV": -4.1, "upper_mark_eV": -1.3}, "Si 3p": {"electrons_per_atom": 2.3, "centre_eV": null, "lower_mark_eV": null, "upper_mark_eV": -2.2}, "Se 4p": {"electrons_per_atom": 4.6, "centre_eV": -2.93, "lower_mark_eV": -5.6, "upper_mark_eV": -0.5}}, "shares_within_0.3_eV_of_the_valence_band_top_percent": {"Se 4p": 70, "Ag 4d": 24, "Si 3p": 1, "the rest": 5}, "shares_within_0.3_eV_of_the_conduction_band_bottom_percent": {"Se 4p": 15, "Ag 4d": 1, "the rest": 84}, "shares_of_the_highest_filled_state_percent": {"Se 4p": 76, "Ag 4d": 21, "the rest": 3}, "shares_of_the_lowest_empty_state_percent": {"Se 4p": 9, "Ag 4d": 1, "the rest": 90}}, "ground_state": {"method": "r²SCAN", "program": "our DFT code", "energy_above_hull_meV_per_atom": 17, "magnetic_order": "none"}, "notes_on_the_results": {"notes": ["Part of Si 3p lies far down, among the s bands, which pull its lower mark down to −13.2 eV, and can pull its centre too, which comes out at −6.04 eV, so neither is given as a value.", "The rest of the states lies in shells that aren't named, such as most elements' outer s, or in no orbital, as between the atoms. At the conduction-band bottom it is so large that the named shells are a poor description. Most metals' empty p shells aren't projected on, so their neighbours' counts and shares take in part of that weight."]}, "run_times": {"this_property": ["Our DFT code, r²SCAN single point with density of states (8 atoms, 5×5×5 k-mesh, 11×11×11 k-mesh for the density of states): 17 s on 16 vCPUs (AMD EPYC)."]}}